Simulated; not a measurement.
{"formula": "K2Er4Cu4S9", "space_group": "C2/m", "property": "effective masses", "method": {"name": "r²SCAN without spin–orbit coupling or phonons, as the bare bands' conductivity masses, averaged over each edge's carriers at 300 K", "program": "Our DFT code and BoltzTraP2 26.3.1"}, "notes": ["A carrier's mass is the harmonic mean over directions.", "The distance to the next band is the least at one k-point, among the states within 0.1 eV of the edge.", "Real 4f levels, which are left out, can lie within the gap, and then take the place of a band edge.", "Values are capped at 50 mₑ. A heavier mass is only rough, and the interpolation's noise can make it far too light.", "Coordinates of k are in the reciprocal axes of the conventional cell.", "The remaining notes are on the crystal's structure and ground state.", "Er is calculated as trivalent, with its 4f electrons held in the core, so their moment and levels are left out. Its PAW file is pslibrary's, regenerated with an added f projector that was set by agreement with VASP.", "r²SCAN puts Cu's and Ag's filled d levels too high, so such a compound's gap is typically 0.6 to 1.1 eV too narrow, and can close."], "caution": "Some of these results are doubtful; see the notes after them.", "structure": {"cell": {"a": 13.617, "b": 3.907, "c": 15.732, "beta": 109.61}, "sites": [["K", "4i", 0.0288, 0, 0.7692], ["Er", "4i", 0.2339, 0, 0.6048], ["Er", "4i", 0.3454, 0, 0.9457], ["Cu", "4i", 0.2465, 0, 0.2289], ["Cu", "4i", 0.4313, 0, 0.5393], ["S", "2a", 0, 0, 0], ["S", "4i", 0.1381, 0, 0.425], ["S", "4i", 0.2992, 0, 0.1025], ["S", "4i", 0.3492, 0, 0.7784], ["S", "4i", 0.3899, 0, 0.3733]], "relaxed_in": "r²SCAN", "starting_structure": "a calculated one from the Open Quantum Materials Database"}, "values": {"electron_mass_mₑ": 0.68, "electron_masses_by_direction_mₑ": {"along b": 0.29, "along a": 1.0, "normal to the ab plane": "over 50"}, "electron_density_of_states_mass_mₑ": 1.2, "effective_density_of_conduction_states_at_300_K_per_cm3": 3.4e+19, "conduction_bottom_at": "zone-boundary point k = (1, 0, 0)", "distance_to_the_next_conduction_band_eV": 0.67, "hole_mass_mₑ": 1.0, "hole_masses_by_direction_mₑ": {"along b": 0.48, "at 10° from [10−1]": 2.0, "at 19° from [101]": 2.8}, "hole_density_of_states_mass_mₑ": 1.2, "effective_density_of_valence_states_at_300_K_per_cm3": 3.4e+19, "valence_top_at": "Γ", "distance_to_the_next_valence_band_eV": 0.01}, "ground_state": {"method": "r²SCAN", "program": "our DFT code", "energy_above_hull_meV_per_atom": 0, "magnetic_order_without_4f_moments": "none"}, "notes_on_the_results": {"notes": ["Electrons, whose edge lies at the zone-boundary point k = (1, 0, 0): 0.29 mₑ along b, 1.02 along a and 99 normal to the ab plane, with a harmonic mean of 0.68. Their density-of-states mass, with all bands and valleys, is 1.23 mₑ. At the edge's own wavevector, the next band lies 0.76 eV higher. Among the states within 0.1 eV of the edge, that vertical distance falls to about 0.67 eV.", "The gap of these bands, 1.11 eV, is well under HSE06's, 1.86, so a light band's mass is probably too light."], "on_the_method": {"known_error": "These bands' gap is far from HSE06's, which our tests don't cover, and a light band's mass can then be off by a factor of two or more."}}, "run_times": {"this_property": ["Our DFT code, r²SCAN single point with band energies, 6 runs (19 atoms, 36 k-points): from 10 s (bands at 43 k-points) to 65 s (bands at 320 k-points) on 16 vCPUs (Intel Xeon), summing to 3.3 min.", "BoltzTraP2, band interpolation and Boltzmann transport (19 atoms, 7 bands, 458 irreducible k-points): 21 s on 4 vCPUs (AMD EPYC).", "Together these used 54 vCPU-minutes."]}}